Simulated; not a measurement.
{"formula": "Ba3Fe2Ge4O14", "space_group": "C2", "property": "magnetic ground state among collinear orders", "method": {"name": "r²SCAN+U (U = 2.5 eV on Fe)", "program": "dft", "known_error": "On oxides and halides with a U in our tests, it told rightly whether a magnet has a net moment or is an antiferromagnet in 158 of 184, missed measured ordered moments by 0.3 μB on average, and gave an order to 10 of 11 that really have none. Its competing phases and elements may have used any of our builds. Put on one zero, their energies agreed within 0.13 meV per atom in nine of ten, but about one magnetic run in fifty ended in another state."}, "notes": ["The moments are spins alone, and a site's is that within a sphere whose radius is about 0.4 of its atom's shortest bond.", "A label such as Fe1 counts that element's sites, in the structure's order.", "In our tests on oxides, the gap in r²SCAN with a U missed measured ones by 0.5 eV on average, and was about as often too wide as too narrow."], "caution": "Some of these results are doubtful; see the notes after them.", "values": {"magnetic_order": "ferrimagnetic", "kind_of_order_is_decided_in_this_method": true, "net_moment_μB_per_formula_unit": 0.0, "site_moments_μB": {"Fe1": 3.94, "Fe2": -3.76, "O1": 0.06, "O2": -0.05, "O3": -0.08, "O4": 0.05}, "list_of_orders": [{"order": "the ground state's order (spins opposed in all of the Fe1–Fe2 pairs at 3.28 Å, all at 7.04 Å and all at 8.20 Å)", "energy_meV_per_magnetic_atom": -111}, {"order": "spins opposed in all of the Fe1–Fe2 pairs at 3.28 Å, none at 7.04 Å and half at 8.20 Å", "energy_meV_per_magnetic_atom": -111}, {"order": "spins opposed in all of the Fe1–Fe2 pairs at 3.28 Å, all at 7.04 Å and none at 8.20 Å", "energy_meV_per_magnetic_atom": -111}, {"order": "spins opposed in half of the Fe1–Fe2 pairs at 3.28 Å, half at 7.04 Å and none at 8.20 Å", "energy_meV_per_magnetic_atom": -57}, {"order": "parallel spins", "energy_meV_per_magnetic_atom": 0}]}, "structure": {"cell": {"a": 14.935, "b": 8.477, "c": 5.266, "beta": 90.92}, "sites": [["Ba", "2a", 0, 0, 0], ["Ba", "4c", 0.2066, 0.3582, 0.9925], ["Fe", "2a", 0, 0.5645, 0], ["Fe", "2b", 0, 0.3345, 0.5], ["Ge", "4c", 0.1238, 0.6891, 0.4878], ["Ge", "4c", 0.168, 0.0658, 0.5091], ["O", "4c", 0.055, 0.7409, 0.2346], ["O", "4c", 0.0588, 0.413, 0.2224], ["O", "4c", 0.0866, 0.1826, 0.6517], ["O", "4c", 0.1047, 0.5619, 0.737], ["O", "4c", 0.1547, 0.8736, 0.6435], ["O", "4c", 0.1701, 0.0672, 0.1854], ["O", "4c", 0.2286, 0.6285, 0.345]], "relaxed_in": "r²SCAN+U (U = 2.5 eV on Fe)", "starting_structure": "a calculated one from the Alexandria database"}, "ground_state": {"method": "r²SCAN+U", "program": "dft", "energy_above_hull_meV_per_atom": 4}, "notes_on_the_results": {"notes": ["By their coarse meshes of k-points, the list's energies can be several meV off.", "The crystal's relaxation moved far from the starting structure.", "Spins are opposed in all of the Fe1–Fe2 pairs at 3.28 Å.", "This is the lowest state found from 17 collinear starts. The list's distances and energies, per Fe, are from rougher runs with fewer k-points, on one structure close to the final one. With the two compared states relaxed and with the full k-points, this state lies 85 meV per Fe below parallel spins. The list leaves out further states, from −0.2 up."]}}